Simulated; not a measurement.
{"formula": "Y2Ni3Ge", "space_group": "R-3m", "property": "electric field gradients and quadrupole couplings", "method": {"name": "r²SCAN", "program": "our DFT code", "known_error": "In our tests on 74 crystals, 83 quadrupole couplings of various elements lay typically 10% from the measured ones, and within 25% four times in five, though small ones can be far off."}, "notes": ["The gradients are for atoms at rest. Vzz is the tensor's principal value of largest size. A coupling is the size of eQVzz/h, for the isotope's tabulated quadrupole moment Q (Stone, IAEA, INDC(NDS)-0833, 2021).", "The gradient at Ni is less sure than the known error says. In our repeats of gradients over 0.3 × 10²¹ V/m² that passed our other checks, our DFT code's and VASP's sizes differed by over a quarter at 17 of 48 sites of Ni and 12 of 44 of Ir, against 4% of all others."], "caution": "Some of these results are doubtful; see the notes after them.", "values": {"sites": {"Y": {"Vzz_1e21_V_per_m2": 0.68, "asymmetry": 0.0}, "Ni": {"Vzz_1e21_V_per_m2": -1.39, "asymmetry": 0.87, "isotope": "61Ni", "quadrupole_coupling_size_MHz": 5.46, "highest_NQR_line_MHz": 3.05}, "Ge": {"Vzz_1e21_V_per_m2": 4.06, "asymmetry": 0.0, "Vzz_axis": "along c", "isotope": "73Ge", "quadrupole_coupling_size_MHz": 19.2, "highest_NQR_line_MHz": 3.21}}}, "structure": {"cell": {"a": 5.197, "c": 12.239}, "sites": [["Y", "6c", 0, 0, 0.3774], ["Ni", "9d", 0.5, 0, 0.5], ["Ge", "3a", 0, 0, 0]], "relaxed_in": "r²SCAN", "starting_structure": "a calculated one from the Open Quantum Materials Database"}, "ground_state": {"method": "r²SCAN", "program": "our DFT code", "energy_above_hull_meV_per_atom": 102, "magnetic_order": "none"}, "notes_on_the_results": {"notes": ["By Löwdin's projections, Ge's p orbital along the axis of Vzz holds 1.05 electrons, and the two across it 1.11 each on average. These counts move charge from anions to cations, so they compare only between sites with like neighbours, and to about 0.03 electron. In our tests an imbalance of under 0.2 electron followed the gradient poorly.", "At Y and Ni, a coarser mesh of k-points may change the gradient by up to a quarter, or by 0.04 × 10²¹ V/m² where it is small.", "Where the asymmetry is near 1, Vzz's sign and axis say little."]}, "run_times": {"this_property": ["Our DFT code, r²SCAN single point with electric field gradients (6 atoms, 16×16×16 k-mesh): 11 s on 16 vCPUs (Intel Xeon).", "Our DFT code, r²SCAN single point with electric field gradients (6 atoms, 13×13×13 k-mesh): 35 s on 4 vCPUs (Intel Xeon).", "Our DFT code, r²SCAN single point (6 atoms, 1,024 k-points): 26 s on 4 vCPUs (Intel Xeon).", "Together these used 7.0 vCPU-minutes."]}}